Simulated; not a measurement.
{"formula": "Ca2Ta2O7", "space_group": "Cmc2_1", "property": "relaxed structure and formation energy", "method": {"name": "r²SCAN", "program": "dft", "known_error": "On oxides and halides in our tests, it missed measured formation enthalpies by 0.07 eV per atom and volumes by 1% on average. Its competing phases and elements may have used any of our builds. Put on one zero, their energies agreed within 0.13 meV per atom in nine of ten, but about one magnetic run in fifty ended in another state."}, "notes": ["A learned potential took the relaxation's first steps, and DFT finished it. No distortion of lower symmetry was looked for, except any that an order of spins or orbitals brings, so the crystal may be unstable against one.", "The values with spin–orbit coupling rest on a further run, with no atom moved. All the others leave it out.", "The hull is built from a list of measured and predicted phases of these elements, in the same method. Most of those were relaxed by a learned potential and then loosely by DFT, which in a few left the potential's cell as it was.", "In our tests the cohesive energies of 22 transition metals missed by 0.4 eV per atom on average, and a compound carries its elements' errors in proportion.", "A label such as Ca1 counts that element's sites, in the structure's order.", "The formation energy is relative to fcc Ca, bcc Ta and O₂ molecules.", "In a wide-gap oxide of Ti, V, Nb, Ta, Mo or W, the gap in r²SCAN is typically 0 to 15% below the measured edge of absorption, by our tests."], "values": {"formation_energy_eV_per_atom": -3.308, "energy_above_hull_meV_per_atom": 20, "cohesive_energy_eV_per_atom": 6.94, "band_gap_eV": 3.58, "gap_is_direct": false, "least_direct_gap_eV": 3.74, "density_g_per_cm3": 6.38, "volume_Å3_per_atom": 13.1, "magnetic_order": "none", "formation_energy_with_spin_orbit_eV_per_atom": -3.305, "band_gap_with_spin_orbit_eV": 3.56, "least_direct_gap_with_spin_orbit_eV": 3.72, "dimensions_of_bonding": 3, "is_polar": true, "nearest_neighbours_Å": {"Ta–O": 1.86, "Ca–O": 2.32}, "neighbours": {"Ca1": "10 O at 2.46 to 2.94 Å [2 more O at 3.23 Å]", "Ca2": "7 O (6 at 2.32 to 2.56 and 1 at 3.13 Å) [3 more O at 3.51 to 3.58 Å]", "Ta1 and Ta2": "6 O at 1.86 to 2.16 Å [TaO₆ octahedron, uneven bonds, angles 80 to 99°]", "O1": "2 Ta at 1.97 Å (165° apart) and 3 Ca (1 at 2.64, 1 at 2.67 and 1 at 2.94 Å)", "O2": "2 Ta at 1.98 Å (161° apart) and 2 Ca at 2.46 and 3.13 Å", "O3 and O4": "1 Ta at 1.86 to 1.88 Å and 3 Ca at 2.32 to 2.56 Å", "O5": "2 Ta at 1.88 and 2.16 Å (167° apart) and 2 Ca at 2.83 Å", "O6 and O7": "2 Ta at 1.93 to 2.13 Å (147 to 154° apart) and 2 Ca at 2.46 to 2.47 Å"}, "shortest_distances_of_other_pairs_Å": {"Ca–Ta": 3.29, "Ca–Ca": 3.84, "Ta–Ta": 3.9}, "lowest_mixture_of_other_formulas": [{"formula": "Ca5Ta4O15", "space_group": "P-3c1", "share_of_atoms": 0.727, "formation_energy_eV_per_atom": -3.33, "structure_is_by_analogy": true}, {"formula": "CaTa2O6", "space_group": "Pnma", "share_of_atoms": 0.273, "formation_energy_eV_per_atom": -3.29, "structure_is_from": "the Materials Project"}], "energy_above_that_mixture_meV_per_atom": 11}, "measured": ["Measured on Ca2Ta2O7 (Fd-3m): volume 12.67 Å³/atom (diffraction)."], "structure": {"cell": {"a": 3.902, "b": 26.639, "c": 5.546}, "sites": [["Ca", "4a", 0, 0.0557, 0], ["Ca", "4a", 0, 0.2164, 0.4353], ["Ta", "4a", 0, 0.34, 0.4627], ["Ta", "4a", 0, 0.4458, 0.9771], ["O", "4a", 0, 0.0443, 0.4724], ["O", "4a", 0, 0.148, 0.9757], ["O", "4a", 0, 0.2864, 0.6836], ["O", "4a", 0, 0.2981, 0.194], ["O", "4a", 0, 0.3906, 0.766], ["O", "4a", 0, 0.4104, 0.2812], ["O", "4a", 0, 0.488, 0.6679]], "relaxed_in": "r²SCAN", "before_relaxation": {"source": "a guess, made by putting other elements into another crystal's structure, and relaxing or resizing it with learned potentials", "space_group": "Cmc2_1", "cell": {"a": 3.882, "b": 26.763, "c": 5.563}, "sites": [["Ca", "4a", 0, 0.0558, 0], ["Ca", "4a", 0, 0.2166, 0.4417], ["Ta", "4a", 0, 0.3401, 0.4633], ["Ta", "4a", 0, 0.4461, 0.9742], ["O", "4a", 0, 0.0439, 0.4598], ["O", "4a", 0, 0.1476, 0.9716], ["O", "4a", 0, 0.2876, 0.6879], ["O", "4a", 0, 0.2973, 0.1982], ["O", "4a", 0, 0.3919, 0.7565], ["O", "4a", 0, 0.4103, 0.2733], ["O", "4a", 0, 0.4883, 0.6586]]}}, "notes_on_the_results": {"notes": ["Through its 10 O, Ca1 shares faces with 2 Ca and 4 Ta, edges with 2 Ca and 4 Ta, and corners with 3 Ca. Through its 7 O, Ca2 shares edges with 6 Ca and 3 Ta, and corners with 1 Ca and 2 Ta. Through its 6 O, Ta1 shares faces with 2 Ca, edges with 3 Ca, and corners with 2 Ca and 4 Ta (Ta–O–Ta 147 to 167°). Through its 6 O, Ta2 shares faces with 2 Ca, edges with 4 Ca, and corners with 6 Ta (Ta–O–Ta 147 to 167°).", "The crystal lies 20 meV per atom above another structure of this formula, one built by analogy with a form of Ca₂Nb₂O₇, in space group P2_1. That structure has a formation energy of −3.328 eV per atom and 12.8 Å³ per atom, and is listed with 44 atoms in its primitive cell. On its own mesh of k-points, that structure's gap is 4.0 eV in r²SCAN.", "Another structure of this formula, a measured one (COD 1001177) in space group Fd-3m, lies 5 meV per atom below the crystal, which counts as a tie, and has nearly the same volume.", "The relaxed crystal is itself among the listed phases, one built by analogy with a form of Sr₂Ta₂O₇.", "No moments survive from a start with parallel spins.", "The band gap is indirect, from the zone-boundary point k = (0.5, 0.5, 0) to Γ. The least direct gap lies at Γ. Here k is in the reciprocal axes of the conventional cell."]}, "run_times": {"relaxation_and_ground_state": ["The learned potential PET-MAD, first guess at the structure, which DFT may not use (22 atoms): 16 s on 4 vCPUs (AMD EPYC).", "r²SCAN single point, 2 runs (22 atoms): 13 s (20 k-points) and 40 s (40 k-points, spin-polarised) on 4 vCPUs (AMD EPYC).", "r²SCAN single point (22 atoms, 160 k-points): 16 s on 16 vCPUs (AMD EPYC).", "r²SCAN relaxation (22 atoms, 40 k-points, 9 steps): 18 s on 16 vCPUs (AMD EPYC).", "r²SCAN single point with band energies (22 atoms, 40 k-points, bands at 62 k-points): 18 s on 16 vCPUs (AMD EPYC).", "r²SCAN single point with band energies (22 atoms, 40 k-points, bands at 10 k-points): 19 s on 4 vCPUs (AMD EPYC).", "r²SCAN+SOC single point with band energies (22 atoms, 20 k-points, bands at 11 k-points): 32 s on 16 vCPUs (AMD EPYC).", "Together these used 28 vCPU-minutes."]}}